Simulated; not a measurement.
{"formula": "Sc3Co2", "space_group": "P-3m1", "property": "magnetocrystalline anisotropy and orbital moments", "method": {"name": "r²SCAN with spin–orbit coupling, in the projected form, by second variation, summed by tetrahedra", "program": "dft", "known_error": "On 20 ferromagnetic metals in our tests, given their measured structures and orders, it had the measured easy direction for 16 and the anisotropy constant within a factor of two for 10, but another order can reverse its sign. r²SCAN has no unique form for spins that can tilt. On 60 random magnets with small cells, in the DFT code but with smearing, older PAW data and coarser k-meshes, the spin–orbit part in its multicollinear form, which we trust less, differed from the projected form's by a median of 21%, and had the other sign for 6. In the projected form, second variation came within 10% of self-consistent runs for 56 of the 58 of those that had both."}, "notes": ["The anisotropy is for 0 K, and includes the dipolar energy. We haven't tested the orbital moments against measurements.", "An element's sites are numbered as they come in the structure.", "The remaining notes are on the crystal's structure and ground state.", "r²SCAN puts the magnetic metals Cr, Fe and Co too low in energy beside many of their compounds, so one that has been made can seem unstable, most of all where that element is among its competing phases.", "r²SCAN can give a metal moments that are too large, or that the real one lacks, and can choose the wrong order."], "caution": "The crystal's structure or ground state is in some doubt; see the notes after the results.", "structure": {"cell": {"a": 4.378, "c": 5.385}, "sites": [["Sc", "1a", 0, 0, 0], ["Sc", "2d", "1/3", "2/3", 0.337], ["Co", "2d", "1/3", "2/3", 0.8502]], "relaxed_in": "r²SCAN", "starting_structure": "a calculated one from the Alexandria database"}, "values": {"anisotropy_constant_MJ_per_m3": 0.031, "anisotropy_energy_meV_per_magnetic_atom": 0.0087, "easy_axis": "[−0.43 −0.85 1]", "hard_axis": "[0.50 1 0.42]", "direction_is_clear_of_the_k_point_error": true, "orbital_moments_μB": {"spins along [−0.43 −0.85 1]": {"Sc2": -0.002, "Co": 0.035}, "spins along a": {"Sc2": 0.001, "Co": 0.036}}}, "ground_state": {"method": "r²SCAN", "program": "dft", "energy_above_hull_meV_per_atom": 153, "magnetic_order": "antiferromagnetic"}, "notes_on_the_results": {"notes": ["In the calculated order, spins are opposed in 1/3 of the Co–Co pairs at 3.00 Å. The real crystal's pattern can be another.", "Spin–orbit coupling is added to the collinear state by second variation. In r²SCAN the spin moments within atomic spheres are Co ±0.85 μB.", "The easiest direction is [−0.43 −0.85 1]. Spins along a cost 0.0087 meV per magnetic atom more, and along [0.50 1 0.42], the hardest, 0.0708. The barrier between the first two is K = 0.0311 MJ/m³, to within about 0.0045 from the k-points and how they are summed. The order has less symmetry than the crystal, and this is for the domain whose spins are reversed by the shortest step along [110] and kept by that along a.", "In meV per magnetic atom, the energy along a less that along [−0.43 −0.85 1] is made of +0.0069 from spin–orbit coupling in second variation with smearing, +0.0025 from removing the smearing and −0.0007 from the dipolar fields between the atoms (without a sample's shape). Half the change in each element's spin–orbit energy is Sc −0.0012, Co +0.0079. That splits what two elements cause together equally between them, and would add up to the first part if second order were exact.", "Orbital moments are means over a site's atoms, projected on orthogonalised (Löwdin) atomic orbitals, in second variation, and positive where parallel to the atom's spin.", "The dipolar part is summed over the spin density of the run without spin–orbit coupling. It leaves out each atom's field on itself, taking an atom to be all the points that lie nearest to it. With touching spheres as the atoms, it would be −0.0008 meV per magnetic atom, in place of −0.0007.", "In its projected form, r²SCAN sees the spin density only along the direction that is being tested, so a tilt of the spins away from that direction has no exchange field.", "The finest k-mesh has 1,920 points. The directions' energies are summed on it by tetrahedra, which have no smearing but converge more slowly with the k-mesh. The density, the spin and orbital moments and the elements' shares have a Gaussian smearing of 0.1 eV. The PAW data and the cutoff, of 561 eV, are the defaults of the DFT code.", "The remaining notes are on the crystal's structure and ground state.", "Another structure of this formula, one built by analogy in space group Pnnm, lies 40 meV per atom below the crystal.", "In its magnetic order, a distortion strains the crystal by up to 0.6%, which is averaged out in the structure that is given."]}, "run_times": {"this_property": ["r²SCAN single point (10 atoms, 240 k-points, spin-polarised): 63 s on 8 vCPUs (Intel Xeon).", "NumPy and SciPy, dipolar sum over the spin density: 9 s on 8 vCPUs (Intel Xeon).", "r²SCAN single point with force-theorem magnetic anisotropy, continued from the converged state (10 atoms, 240 k-points, 1,920-point k-mesh for the non-self-consistent bands, spin-polarised): 8.3 min on 8 vCPUs (Intel Xeon).", "Together these used 76 vCPU-minutes."]}}